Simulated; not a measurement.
{"formula": "MnGa", "space_group": "P4/mmm", "property": "altermagnetism and spin splitting", "method": {"name": "r²SCAN", "program": "dft", "known_error": "Its classing of a given order agreed with a second analysis for all 137 antiferromagnets in our tests, so it is as sure as the calculated order and structure."}, "notes": ["The remaining notes are on the crystal's structure and ground state.", "r²SCAN can give a metal moments that are too large, or that the real one lacks, and can choose the wrong order.", "r²SCAN's large moments on Mn made several metals' volumes over 5% too large in our tests."], "caution": "The crystal's structure or ground state is in some doubt; see the notes after the results.", "structure": {"cell": {"a": 2.78, "c": 3.654}, "sites": [["Mn", "1a", 0, 0, 0], ["Ga", "1d", 0.5, 0.5, 0.5]], "relaxed_in": "r²SCAN", "starting_structure": "a calculated one from the Materials Project"}, "values": {"is_altermagnet": false, "largest_spin_moment_within_a_sphere_μB": 3.44}, "ground_state": {"method": "r²SCAN", "program": "dft", "energy_above_hull_meV_per_atom": 0, "magnetic_order": "antiferromagnetic"}, "notes_on_the_results": {"notes": ["In the calculated order, spins are parallel out to 2.78 Å, and opposed in all of the Mn–Mn pairs at 3.65 Å and in none at 3.93 Å. The real crystal's pattern can be another.", "It isn't an altermagnet, since a translation takes one spin's atoms to the other's, which makes the two spins' bands the same at every k-point. None of the orders that were searched is one.", "The remaining notes are on the crystal's structure and ground state.", "Against the structure on which the magnetic orders were first compared, the lowest one's relaxation strains the crystal by up to 3.6%."]}}